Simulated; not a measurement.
{"series": "Guests making the same hops into vacancies of amorphous W₄N, in which only the guest changes", "guest": "K", "host": "amorphous W₄N", "what": "One K atom on a site of W, hopping into a vacancy of that site's element beside it. A real glass needn't diffuse by vacancies, which can close up, above all when it's warm.", "method": "Plane-wave PAW DFT in our DFT code, in neutral cells at the host's own lattice, with a Gaussian smearing of 0.1 eV and no vibrational terms. r²SCAN relaxed the atoms to about 0.025 eV/Å, and ran climbing-image elastic bands to 0.06, at the one k-point (¼, ¼, ¼) and without the program's default test that a top has only one unstable direction. Its energies are single points with a search for lower electronic states, on a shifted 2×2×2 mesh, with a smooth cutoff centred on 510 eV, and are extrapolated to no smearing. PBEsol and RPBE have the same structures, scaled to the host's volume in that functional, with no relaxation or search of their own, so a very low barrier can come out negative. They start from r²SCAN's state, or for a foreign guest from V to Ni afresh, with a moment on it.", "search": "The learned potential PET-MAD-S 1.6 tried 24 random vacancies, each with up to three of its nearest like atoms. 24 stayed open at both ends of a hop with a barrier, and each took its easiest such hop. r²SCAN ran 12 of them for the host's own atom, and these are among those that it confirmed. So they aren't a fair sample of all its sites, and probably favour that atom over a guest. A guest starts from that atom's band. The potential also relaxed three bowed paths for it, and r²SCAN ran the lowest that went another way, if that was about as low. Other neighbours' hops, and the vacancy's way back round the guest, weren't tried.", "definitions": "The substitution energy is that of exchanging a host atom for the guest, with both elements as reservoirs. It and the binding count from any lower state to which the host relaxed once its atom was put back (host_settled_by_eV). A vacancy's formation energy is against its own element too. The binding is positive where the guest makes the vacancy cheaper to form. The barrier is the path's top over its start. The activation over the host's own atom is the guest's barrier, less that atom's on the same hop and less the binding. An element's reference is its crystal, relaxed in each functional: body-centred cubic K; body-centred cubic W. A rate is (kT/h) exp(−barrier/kT), with that prefactor assumed, for a guest that is already at the start. It ignores the hop back, and so is no rate of diffusion. Neighbours lie within 0.45 Å of the sum of the two covalent radii. Charges and volumes are Bader's, and are null where the program warned of unstable basins at or beside the guest, and for Be, whose charges proved erratic. Moments are Hirshfeld's, and in a host that is otherwise no magnet a small one on the cell alone may be an artefact. atoms_near lists those within 3.6 Å of the guest, by their x, y and z from it in Å. band is at the one k-point, and gives each image's distance of the guest from its start in Å, and its energy in eV. Of the other bands, an unfinished one was usually stopped as too high, so its top is no saddle, and one to no well ends under 0.05 eV below its top. band's_warnings are the program's own codes. estimated_change_at_a_relaxed_volume_eV comes from the pressures and the bulk modulus, and isn't included in any value.", "lab_check": "This sort of host hasn't been checked. In metallic glasses, changes between guests in the main method's mean activation over the host's own atom missed those in measured activation energies of diffusion by 105% of their size.", "known_errors": "Sites differ, and one guest's barriers in one host scatter by a median 60% of their mean. A missed path leaves a barrier too high. Twice as many bowed paths from another seed moved 48 barriers by a mean of 0.000 eV (0.0% of their mean size). Going from the one k-point to the mesh moved 1309 barriers of voids and vacancies by a mean of 0.05 eV (5% of their mean size), and a 3×3×3 mesh then moved 16 voids' barriers by a mean of 0.02 eV (1% of their mean size). VASP's r²SCAN, on the same structures, differed from 23 barriers by a mean of 0.005 eV (0.5% of their mean size). The test of a top's order left 13 voids' barriers unchanged, 12 of them in metallic glasses. Three more, in trial cells of nitrides, gave no comparison, as the repeat found a lower start. No larger cell was tried.", "the_host": {"cells": "3 periodic cells with no surface, chosen from four or five for a low energy and no strong Bragg peak, though so small a cell can be partly ordered or demixed. Learned potentials quenched them from the melt (NEP89, under 1 GPa, at about 200 and 600 K/ps; PET-MAD-S 1.6 at about 1000 K/ps), with springs to keep hot anions from pairing. The learned PET-MAD-S 1.6 annealed each briefly and kept whichever of 550 or more local disturbances, swaps of unlike atoms among them, lowered it, and r²SCAN relaxed it to about zero stress. Such a glass can still settle further, and a deposited film can be more porous, less pure or crystalline.", "atoms_in_a_cell": {"N": 20, "W": 80}, "in_r²SCAN_without_spin": {"density_g_cm3": 17.42, "one_cell's_rough_bulk_modulus_GPa": 300, "states_at_the_Fermi_level_per_eV_and_atom": 0.53, "mean_Bader_charges_e": {"N": -1.56, "W": 0.39}}}, "over_the_hops": {"on_W_sites": {"substitution_energy_eV": {"count": 4, "mean": {"r²SCAN": 5.88, "PBEsol": 5.7, "RPBE": 6.03}, "r²SCAN's_range": [4.3, 7.93], "r²SCAN's_standard_error": 0.76, "methods'_agreement_beyond_0.05_eV": {"on_each_member's_sign": {"agree": 4, "disagree": 0}, "on_each_pair's_order": {"agree": 6, "disagree": 0}}}, "binding_to_the_vacancy_eV": null, "barrier_eV": null, "activation_over_the_host's_own_atom_eV": null}}, "hops": [{"hop": 1, "cell": 1, "between_sites_of": "W", "no_barrier": "From both sites the guest relaxed to within 1 Å of one place, so it makes no hop between them.", "no_binding": "The guest's places with and without the vacancy are 1.6 Å apart, so the difference between two sites might count as binding.", "doubts": ["At the start, the guest lies over 1 Å from its place in the hop of the host's own atom."], "substitution_energy_eV": {"r²SCAN": 7.93, "PBEsol": 7.54, "RPBE": 7.97}, "barrier_of_the_host's_own_atom_eV": {"r²SCAN": 1.49, "PBEsol": 1.36, "RPBE": 1.4}, "vacancy's_formation_energy_with_no_guest_eV": {"r²SCAN": 2.78, "PBEsol": 2.84, "RPBE": 2.61}, "in_r²SCAN": {"with_no_vacancy": {"distance_from_the_site_Å": 0.3, "neighbours": {"W": {"count": 13, "shortest_Å": 2.56, "mean_Å": 2.99}}, "charge_e": 0.38, "volume_Å³": 12.1, "moment_μB": 0.0}, "at_the_start": {"neighbours": {"W": {"count": 18, "shortest_Å": 2.59, "mean_Å": 3.37}}, "charge_e": 0.51, "volume_Å³": 13.5, "moment_μB": 0.0, "atoms_near": "W -0.79 -2.37 0.69; W -0.09 2.11 -1.85; W -2.20 -1.08 -1.43; W 1.90 2.06 0.57; W 1.63 -0.39 2.33; W 3.23 -0.40 -0.05; W 2.22 0.90 -2.24; W 0.07 -0.75 -3.21; W -3.14 -0.64 1.14; W -2.97 1.58 -0.56; W -0.60 3.33 0.61; W -1.48 -0.61 3.09; W 0.18 1.92 3.04"}}}, {"hop": 2, "cell": 1, "between_sites_of": "W", "no_barrier": "From both sites the guest relaxed to within 1 Å of one place, so it makes no hop between them.", "no_binding": "The guest's places with and without the vacancy are 1.4 Å apart, so the difference between two sites might count as binding.", "doubts": ["At the start, the guest lies over 1 Å from its place in the hop of the host's own atom."], "substitution_energy_eV": {"r²SCAN": 5.9, "PBEsol": 5.77, "RPBE": 5.97}, "barrier_of_the_host's_own_atom_eV": {"r²SCAN": 0.72, "PBEsol": 0.54, "RPBE": 0.64}, "vacancy's_formation_energy_with_no_guest_eV": {"r²SCAN": 2.78, "PBEsol": 2.98, "RPBE": 2.64}, "in_r²SCAN": {"with_no_vacancy": {"distance_from_the_site_Å": 0.2, "neighbours": {"N": {"count": 2, "shortest_Å": 2.32, "mean_Å": 2.33}, "W": {"count": 13, "shortest_Å": 2.75, "mean_Å": 3.14}}, "charge_e": 0.5, "volume_Å³": 12.4, "moment_μB": 0.0}, "at_the_start": {"neighbours": {"N": {"count": 2, "shortest_Å": 2.42, "mean_Å": 2.59}, "W": {"count": 16, "shortest_Å": 2.81, "mean_Å": 3.4}}, "charge_e": 0.59, "volume_Å³": 14.0, "moment_μB": 0.0, "atoms_near": "N -0.16 0.81 -2.28; N -0.99 -2.39 -0.96; W -0.66 2.65 0.65; W -1.97 0.20 2.14; W 1.72 0.08 -2.47; W 1.06 -2.61 -1.12; W -0.99 -2.61 1.20; W -1.83 1.88 -1.82; W 3.17 -0.51 -0.02; W 0.28 -0.93 3.13; W 1.94 -2.27 1.52; W 2.42 2.23 -1.29; W 0.47 1.80 3.02"}}}, {"hop": 3, "cell": 2, "between_sites_of": "W", "no_barrier": "From both sites the guest relaxed to within 1 Å of one place, so it makes no hop between them.", "no_binding": "The guest's places with and without the vacancy are 2.2 Å apart, so the difference between two sites would count as binding.", "doubts": ["At the start, the guest lies over 1 Å from its place in the hop of the host's own atom."], "substitution_energy_eV": {"r²SCAN": 5.38, "PBEsol": 5.36, "RPBE": 5.64}, "barrier_of_the_host's_own_atom_eV": {"r²SCAN": 0.39, "PBEsol": 0.3, "RPBE": 0.37}, "vacancy's_formation_energy_with_no_guest_eV": {"r²SCAN": 1.91, "PBEsol": 2.06, "RPBE": 1.84}, "in_r²SCAN": {"with_no_vacancy": {"distance_from_the_site_Å": 0.7, "neighbours": {"N": {"count": 3, "shortest_Å": 2.64, "mean_Å": 2.87}, "W": {"count": 15, "shortest_Å": 2.55, "mean_Å": 3.25}}, "charge_e": 0.5, "volume_Å³": 13.0, "moment_μB": 0.0}, "at_the_start": {"neighbours": {"W": {"count": 17, "shortest_Å": 2.86, "mean_Å": 3.4}}, "charge_e": 0.61, "volume_Å³": 14.9, "moment_μB": 0.0, "atoms_near": "W 1.65 -1.44 1.84; W -1.09 -2.83 0.23; W -0.22 2.50 -1.82; W 2.03 2.44 -0.09; W -2.31 -1.37 -1.72; W -0.52 3.07 0.74; N -3.28 0.32 -0.71; W -1.82 1.22 2.64; W 1.15 1.86 2.65; W 0.18 -2.60 -2.26; W -0.54 0.36 -3.41; W -3.26 -0.70 1.07; W -2.85 2.09 0.28; W 3.48 -0.57 -0.40; W 2.33 0.98 -2.52"}}}, {"hop": 4, "cell": 3, "between_sites_of": "W", "no_barrier": "From both sites the guest relaxed to within 1 Å of one place, so it makes no hop between them.", "no_binding": "The guest's places with and without the vacancy are 1.4 Å apart, so the difference between two sites might count as binding.", "doubts": ["At the start, the guest lies over 1 Å from its place in the hop of the host's own atom."], "substitution_energy_eV": {"r²SCAN": 4.3, "PBEsol": 4.13, "RPBE": 4.54}, "barrier_of_the_host's_own_atom_eV": {"r²SCAN": 0.61, "PBEsol": 0.49, "RPBE": 0.56}, "vacancy's_formation_energy_with_no_guest_eV": {"r²SCAN": 2.11, "PBEsol": 2.2, "RPBE": 1.99}, "in_r²SCAN": {"with_no_vacancy": {"distance_from_the_site_Å": 0.2, "neighbours": {"N": {"count": 1, "shortest_Å": 2.45, "mean_Å": 2.45}, "W": {"count": 15, "shortest_Å": 2.69, "mean_Å": 3.4}}, "charge_e": 0.52, "volume_Å³": 14.1, "moment_μB": 0.0}, "at_the_start": {"neighbours": {"N": {"count": 2, "shortest_Å": 2.85, "mean_Å": 2.94}, "W": {"count": 16, "shortest_Å": 2.89, "mean_Å": 3.45}}, "charge_e": 0.61, "volume_Å³": 15.5, "moment_μB": 0.0, "atoms_near": "N -1.36 1.83 -1.70; W -1.18 -0.54 2.58; W 0.93 -1.17 -2.53; N 0.94 2.80 -0.70; W 2.55 1.61 -0.56; W -1.02 2.36 1.94; W -1.35 -2.26 -1.87; W 0.54 1.96 -2.63; W 1.66 1.62 2.41; W -2.25 -2.43 0.80; N 2.64 -1.83 1.37; W -1.60 0.31 -3.09"}}}], "run_times": ["r²SCAN relaxations and elastic bands in our DFT code, for a hop into a vacancy, 3 runs (99 atoms): 30 to 52 s each on one H200.", "searches for lower electronic states, and single points in r²SCAN, PBEsol and RPBE, in our DFT code, 7 runs (99 to 100 atoms): 28 to 94 s each on one H200.", "a search for paths on the learned potential PET-MAD-S 1.6, 4 runs (99 atoms): 50 to 86 s each on 4 vCPUs (AMD EPYC).", "r²SCAN relaxations and elastic bands in our DFT code, for a hop into a vacancy, 5 runs (99 atoms): 16 to 34 s each on one H100.", "searches for lower electronic states, and single points in r²SCAN, PBEsol and RPBE, in our DFT code, 8 runs (99 to 100 atoms): 30 to 37 s each on one H100.", "r²SCAN relaxations in our DFT code, of a guest on the host's site, 4 runs (100 atoms): 169 to 732 s each on 8 vCPUs (AMD EPYC, Intel Xeon).", "r²SCAN relaxation of an element's crystal in our DFT code, 2 runs (1 atoms): 8 to 9 s each on 8 vCPUs (AMD EPYC).", "PBEsol relaxation of an element's crystal in our DFT code, 2 runs (1 atoms): 7 s each on 8 vCPUs (AMD EPYC).", "RPBE relaxation of an element's crystal in our DFT code, 2 runs (1 atoms): 8 s each on 8 vCPUs (AMD EPYC)."]}